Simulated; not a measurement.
{"formula": "Rb2K3AuP2", "space_group": "P6_3/mmc", "property": "band gap", "method": {"name": "HSE06, without phonons or spin–orbit coupling, but for the values that name the coupling", "program": "dft", "known_error": "In our tests on 150 semiconductors to which it gave 1 to 4 eV, HSE06 missed the measured gap by 0.3 eV on average, and was up to about 1 eV too narrow in ionic ones."}, "notes": ["The change that spin–orbit coupling makes to the gap is from HSE06 made self-consistent with it."], "structure": {"cell": {"a": 5.641, "c": 19.266}, "sites": [["Rb", "4f", "1/3", "2/3", 0.0492], ["K", "2c", "1/3", "2/3", 0.25], ["K", "4e", 0, 0, 0.1512], ["Au", "2d", "1/3", "2/3", 0.75], ["P", "4f", "1/3", "2/3", 0.6263]], "relaxed_in": "r²SCAN+rVV10", "starting_structure": "a calculated one, made by putting other elements into a structure from the Materials Project or the Crystallography Open Database and relaxing it with the learned potential PET-OMat"}, "values": {"band_gap_eV": 1.01, "gap_type": "indirect", "valence_top_at": "M", "conduction_bottom_at": "Γ", "least_direct_gap_eV": 1.13, "least_direct_gap_at": "Γ", "band_gap_with_spin_orbit_eV": 1.01, "least_direct_gap_with_spin_orbit_eV": 1.07}, "ground_state": {"method": "r²SCAN+rVV10", "program": "dft", "energy_above_hull_meV_per_atom": 0, "band_gap_eV": 0.61, "band_gap_with_spin_orbit_eV": 0.61, "magnetic_order": "none"}, "run_times": {"this_property": ["HSE06 single point with band energies (16 atoms, 50 k-points, bands at 4 k-points): 33 s on 32 vCPUs (Intel Xeon).", "HSE06 single point with band energies (16 atoms, 9 k-points, bands at 1 k-point): 10 s on 16 vCPUs (AMD EPYC).", "HSE06+SOC single point with band energies (16 atoms, 9 k-points, bands at 1 k-point): 48 s on 32 vCPUs (Intel Xeon).", "Together these used 46 vCPU-minutes."]}}